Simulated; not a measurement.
{"formula": "Tl2LaPuS4", "space_group": "P2/m", "property": "band gap", "method": {"name": "HSE06, without phonons or spin–orbit coupling", "program": "dft", "known_error": "We have no test on such magnets, and in our tests on four magnetic dioxides of actinides HSE06 missed the measured gap by 0.3 eV on average."}, "notes": ["Whether the gap is direct is judged in the zone of the magnetic cell, which is twice as large as the crystal's primitive cell and folds its bands.", "Spin–orbit coupling, which is left out, splits a partly filled f shell, and may change this gap markedly.", "The remaining notes are on the crystal's structure and ground state.", "A partly filled 5f shell has several states in r²SCAN, and a calculation can end in one that is up to 0.1 eV per atom above the lowest, with another gap and another ranking of the magnetic orders.", "r²SCAN puts the filled 5f levels of plutonium too high and the empty ones too low, so the real gap may be much wider than r²SCAN's.", "r²SCAN+rVV10 can choose the wrong magnetic order, or give one to a crystal that really has none."], "caution": "The crystal's structure or ground state is in some doubt; see the notes after the results.", "structure": {"cell": {"a": 7.222, "b": 4.198, "c": 7.753, "beta": 108.28}, "sites": [["Tl", "1a", 0, 0, 0], ["Tl", "1e", 0.5, 0.5, 0], ["La", "1f", 0, 0.5, 0.5], ["Pu", "1g", 0.5, 0, 0.5], ["S", "2m", 0.2433, 0, 0.7069], ["S", "2n", 0.2732, 0.5, 0.2967]], "relaxed_in": "r²SCAN+rVV10", "starting_structure": "a calculated one from the Alexandria database"}, "values": {"band_gap_eV": 2.45, "gap_type": "indirect", "least_direct_gap_eV": 2.57, "band_gap_with_spin_orbit_eV": null}, "ground_state": {"method": "r²SCAN+rVV10", "program": "dft", "energy_above_hull_meV_per_atom": 9, "band_gap_eV": 0.9, "band_gap_with_spin_orbit_eV": 0.73, "magnetic_order": "antiferromagnetic"}, "notes_on_the_results": {"notes": ["HSE06 with spin–orbit coupling isn't set up here for magnets. The change that the coupling makes in r²SCAN+rVV10 would leave a gap of 2.27 eV, but what it does to this partly filled shell there needn't hold in HSE06.", "The remaining notes are on the crystal's structure and ground state.", "The ground state's moments on plutonium are the spins alone, without the orbital moments that spin–orbit coupling brings. The real moments on plutonium, and their order, may be quite different, or they may vanish."]}, "run_times": {"this_property": ["HSE06 single point with band energies (16 atoms, 3×3×3 k-mesh, bands at 5 k-points, spin-polarised): 13 min on 16 vCPUs (Intel Xeon).", "HSE06 single point with band energies (16 atoms, 3×3×3 k-mesh, bands at 5 k-points, spin-polarised): 5.4 min on 32 vCPUs (Intel Xeon).", "PBEsol+U single point, 2 runs (16 atoms, 6 k-points, spin-polarised): 17 to 48 s each on 4 vCPUs (Intel Xeon).", "PBEsol+U search for the lowest filling of the orbitals (16 atoms, 6 k-points, spin-polarised, light settings): 33 s on 4 vCPUs (Intel Xeon).", "Together these used 6.5 vCPU-hours."]}}